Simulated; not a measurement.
{"formula": "Na2PbHfCl8", "space_group": "P2/m", "property": "refractive index and optical absorption", "method": {"name": "r²SCAN+rVV10 by independent particles, moved to HSE06's gap, without excitons, local fields, phonons or spin–orbit coupling", "program": "dft", "known_error": "In our tests on 54 crystals with direct gaps over 1.2 eV, it missed the refractive index measured below the gap by 3% on average, while Abbe numbers were about a quarter too high, and absorption near the edge was often only half the measured."}, "notes": ["If p, d or f levels of Pb form a band edge, spin–orbit coupling mixes them, which can brighten a weak or forbidden transition, though not one that parity forbids, and can shrink the spread between polarisations.", "The onsets share the error of HSE06's gap. In our tests on ten halides of Tl or Pb, HSE06 without spin–orbit coupling missed the measured gap by 0.3 eV on average, either way.", "In our tests on five halides of Tl or Pb, HSE06's gap with the coupling was 0.4 to 1.0 eV narrower than the measured one.", "Coordinates of k are in the reciprocal axes of the conventional cell.", "The remaining notes are on the crystal's structure and ground state.", "The gap of a halide in r²SCAN+rVV10 is typically 25 to 35% too narrow, by our tests.", "With spin–orbit coupling a gap in r²SCAN+rVV10 is usually too narrow, so it needn't be nearer the real one than the gap without."], "caution": "Some of these results are doubtful; see the notes after them.", "values": {"refractive_index_at_long_wavelengths": 1.83, "electronic_permittivity": 3.35, "refractive_index_at_589_nm": 1.88, "refractive_index_at_589_nm_by_polarisation": {"at 37° from a": 1.8, "at 38° from c": 1.91, "along b": 1.92}, "birefringence_at_long_wavelengths": 0.096, "birefringence_at_589_nm": 0.116, "abbe_number": 23, "onset_of_direct_absorption_at_1_per_μm_eV": 3.61, "onset_above_band_gap_eV": 0.04, "onset_of_direct_absorption_at_10_per_μm_eV": 5.23, "direct_absorption_at_589_nm_per_μm": 0, "efficiency_of_an_ideal_solar_cell_0.5_μm_thick_by_direct_absorption_percent": 0.8}, "structure": {"cell": {"a": 6.1, "b": 8.304, "c": 6.422, "beta": 91.24}, "sites": [["Na", "2i", 0, 0.249, 0], ["Pb", "1g", 0.5, 0, 0.5], ["Hf", "1h", 0.5, 0.5, 0.5], ["Cl", "2m", 0.2316, 0, 0.1511], ["Cl", "2n", 0.2632, 0.5, 0.1867], ["Cl", "4o", 0.2691, 0.2892, 0.6514]], "relaxed_in": "r²SCAN+rVV10", "starting_structure": "a calculated one from the Alexandria database"}, "ground_state": {"method": "r²SCAN+rVV10", "program": "dft", "energy_above_hull_meV_per_atom": 62, "magnetic_order": "none"}, "notes_on_the_results": {"notes": ["Every transition is moved up by 0.74 eV, which makes the least direct gap 3.61 eV, as in HSE06. The band gap in HSE06 is 3.57 eV, and without phonons nothing is absorbed between the two.", "The transition across r²SCAN+rVV10's least direct gap, at the zone-boundary point k = (0.5, 0.5, 0), is weak: its Kane energy 2|p|²/m is 0.57 eV, as a mean over polarisations. The first transition at that point whose mean Kane energy is 1 eV or more lies 1.96 eV higher.", "Some polarisation reaches 1 per μm at 3.61 eV, and at 4.65 eV all of them do, a spread of 1.04 eV. The first polarisation lies along b and the last at 40° from a, 90° apart.", "Up to 11 eV, the mean ε₂, smoothed by 0.1 eV, has peaks of 0.46 at 4.2 eV, 6.0 at 6.1 eV, 2.9 at 8.0 eV and 3.5 at 10.1 eV.", "Spin–orbit coupling, which is left out, narrows the least direct gap by 0.23 eV, and may move the onsets by as much."]}, "run_times": {"this_property": ["HSE06 single point with band energies (12 atoms, 36 k-points, bands at 8 k-points): 31 s on 16 vCPUs (Intel Xeon).", "r²SCAN+rVV10 single point with independent-particle optics (12 atoms, 60 k-points, 121 bands, k·p interpolation between the k-points): 73 s on 4 vCPUs (Intel Xeon).", "r²SCAN+rVV10 single point with independent-particle optics (12 atoms, 60 k-points, 1 k-point for the optics, 31 empty bands): 44 s on 4 vCPUs (Intel Xeon).", "Together these used 16 vCPU-minutes."]}}